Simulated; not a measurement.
{"formula": "Na2PdF4", "space_group": "P2_1/c", "property": "band gap under pressure", "method": {"name": "r²SCAN, from cells of slightly less and more volume with the shape and atoms relaxed, at 0 K", "program": "dft", "known_error": "In our tests of r²SCAN on nine mostly stiff crystals without moments, the gap's dE/d ln V was on average 1.0 eV from the measured one and its dE/dP 7 meV per GPa, though a soft crystal's error per GPa can be many times that."}, "notes": ["The remaining notes are on the crystal's structure and ground state.", "In our tests on compounds of Rh, Ir, Pd, Pt or Au with oxygen or a halogen, the gap in r²SCAN was typically 30 to 50% narrower than HSE06's, which may itself be too wide."], "caution": "Some of these results are doubtful; see the notes after them.", "values": {"gap_slope_with_pressure_meV_per_GPa": -10.1, "gap_slope_with_log_volume_eV": 0.42, "least_direct_gap_slope_with_log_volume_eV": 0.44, "hydrostatic_bulk_modulus_GPa": 41.4}, "structure": {"cell": {"a": 3.396, "b": 5.581, "c": 9.929, "beta": 93.99}, "sites": [["Na", "4e", 0.2795, 0.0437, 0.3488], ["Pd", "2a", 0, 0, 0], ["F", "4e", 0.2153, 0.1942, 0.5738], ["F", "4e", 0.2166, 0.6796, 0.661]], "relaxed_in": "r²SCAN", "starting_structure": "a calculated one from the Materials Project"}, "ground_state": {"method": "r²SCAN", "program": "dft", "energy_above_hull_meV_per_atom": 0, "band_gap_eV": 1.75, "magnetic_order": "none"}, "notes_on_the_results": {"notes": ["With 2% less and more volume (steps of 0.02 in ln V), and the shape and atoms relaxed, the pressure changes by +0.87 and −0.79 GPa, which is a bulk modulus of 41.4 GPa. Each 1% of volume changes a by 0.39%, b by 0.10% and c by 0.53%, and the angles too.", "The r²SCAN gap changes by −8 meV when squeezed and by +9 meV when stretched, so dE/d ln V is 0.42 eV and dE/dP is −10.1 meV per GPa.", "The least direct gap changes by −8 meV when squeezed and by +9 meV when stretched, so its dE/d ln V is 0.44 eV and its dE/dP is −10.5 meV per GPa.", "A slope of under 1 eV in the volume is within the method's error, so even its sign is unsure.", "The remaining notes are on the crystal's structure and ground state.", "One compound that might be among its lowest competing phases, Na₁₇Pd₁₅F₄₈ (from the Materials Project, space group P1, with 160 atoms in its primitive cell), went uncalculated, so the energy above the hull may be too low."]}, "run_times": {"this_property": ["r²SCAN relaxation in a fixed cell, 9 runs (14 atoms, 210 k-points): from 9 s (1 step) to 16 s (2 steps) on 16 vCPUs (AMD EPYC), summing to 1.9 min.", "r²SCAN single point with band energies, 3 runs (14 atoms, 48 k-points, bands at 55 k-points): 12 to 13 s each on 4 vCPUs (AMD EPYC), summing to 38 s.", "Together these used 33 vCPU-minutes."]}}